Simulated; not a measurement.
{"formula": "ZnSe", "space_group": "R3m", "property": "electric field gradients and quadrupole couplings", "method": {"name": "r²SCAN", "program": "dft", "known_error": "In our tests on 74 crystals, 83 quadrupole couplings of various elements lay typically 10% from the measured ones, and within 25% four times in five, though small ones can be far off."}, "notes": ["The gradients are for atoms at rest. Vzz is the tensor's principal value of largest size. A coupling is the size of eQVzz/h, for the isotope's tabulated quadrupole moment Q (Stone, IAEA, INDC(NDS)-0833, 2021). A site's number counts its element's sites in the structure's order.", "The remaining notes are on the crystal's structure and ground state.", "The gap in r²SCAN is typically 20 to 30% too narrow, by our tests."], "structure": {"cell": {"a": 4.002, "c": 29.531}, "sites": [["Zn", "3a", 0, 0, 0], ["Zn", "3a", 0, 0, 0.2224], ["Zn", "3a", 0, 0, 0.4446], ["Se", "3a", 0, 0, 0.0833], ["Se", "3a", 0, 0, 0.3054], ["Se", "3a", 0, 0, 0.5279]], "relaxed_in": "r²SCAN", "starting_structure": "a calculated one from the Alexandria database"}, "values": {"sites": {"Zn1": {"Vzz_1e21_V_per_m2": 0.0}, "Zn2": {"Vzz_1e21_V_per_m2": 0.069, "asymmetry": 0.0, "Vzz_axis": "along c (towards a neighbouring Se)", "isotope": "67Zn", "quadrupole_coupling_size_MHz": 0.203, "highest_NQR_line_MHz": 0.061}, "Zn3": {"Vzz_1e21_V_per_m2": 0.008, "asymmetry": 0.0, "Vzz_axis": "along c (towards a neighbouring Se)", "isotope": "67Zn", "quadrupole_coupling_size_MHz": 0.024, "highest_NQR_line_MHz": 0.007}, "Se1": {"Vzz_1e21_V_per_m2": 0.69, "asymmetry": 0.0}, "Se2": {"Vzz_1e21_V_per_m2": 0.25, "asymmetry": 0.0}, "Se3": {"Vzz_1e21_V_per_m2": 0.53, "asymmetry": 0.0}}}, "ground_state": {"method": "r²SCAN", "program": "dft", "energy_above_hull_meV_per_atom": 0, "magnetic_order": "none"}, "notes_on_the_results": {"notes": ["At Zn1, Vzz is under 0.005 in size, and is counted as zero."]}, "run_times": {"this_property": ["r²SCAN single point with electric field gradients (6 atoms, 392 k-points): 20 s on 4 vCPUs (AMD EPYC)."]}}